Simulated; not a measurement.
{"fragment": "Cl", "formula": "Cl", "covered_by": "Si*, 18 in the cell, or 15.6 a nm²", "face": "NiSi₂(111)", "about": "Part of a network of reactions for the thermal atomic layer deposition of NiSi2 on itself. The slab was cut from the crystal at rev-vdW-DF2's lattice (a = 5.437 Å), and is 10.9 Å thick, with its lowest 50% of atoms held and Si outermost. In rev-vdW-DF2 it had the lowest surface energy of 18 endings of 9 low-index faces that aren't polar, each in its smallest cell, at chemical potentials midway between those of the film's equilibria with its two neighbouring solids. In rev-vdW-DF2's tests of this slab with Cl, CO and an adatom, a finer k-mesh than the energies' moved an energy of adsorption by up to 0.02 eV (2.5%), a wider cell (where the site was the same) by 0.009 eV (1.1%), and more held layers by 0.01 eV (1.2%), where the percentages are of those energies' mean size.", "method": "Plane-wave PAW DFT in our DFT code. rev-vdW-DF2 made the structures and vibrations, from starts that learned potentials proposed, and r²SCAN+rVV10, optB88-vdW and RPBE are single points on those structures. optB88-vdW is close kin to rev-vdW-DF2, so their agreement shows little. RPBE has no dispersion, so it binds large fragments too weakly, to the slab and to each other. A star marks what is adsorbed. Energies are electronic, with no zero-point energy unless they say so. PET-MAD ran with D3 dispersion. The slab is Ni36Si72, with its lowest 54 atoms held, in a cell of 1.15 nm² by 30 Å, with a dipole correction. Its k-mesh is 2×2 shifted for structures and 3×3 shifted for energies, which are extrapolated from a Gaussian smearing of 0.2 eV. Each energy had a search for lower electronic states. rev-vdW-DF2's also tested for a magnet, and the other methods have spin only where it found one. In a bond or a structure the slab's atoms are marked (s) and the layer's (l), and z is from the slab's highest atom under the layer alone. Atoms count as bonded within 1.22 times the sum of their covalent radii plus 0.1 Å, and hollows of different stacking aren't told apart. Wavenumbers are with the slab held still, so by the reduced mass the stretch of a bond to one of its atoms is too low, by up to about half where that atom is much the lighter. The layer is held still too, so the stretch of a heavy atom's bond to one of its light atoms can be several times too low. The layer serves as the surface. Its atoms stay near their places in the lowest arrangement found in which all touch the slab, and none of the slab's moves by over about 1.8 Å. Each energy is taken against that layer alone. Whatever the equation names is added to the whole layer. Whether such a layer would form, or last at a process's temperature, isn't tested here.", "the_layer_alone_in_rev-vdW-DF2": {"copies_by_their_bonds": {"Si to 1 Ni and 3 Si": 9, "Si to 1 Si": 9}, "contacts_of_bonding_length_between_copies": {"Si–Si": 27}}, "known_errors": ["Against 9 binding energies of H, O and small molecules on Ru, Rh and Ir, derived from measurements, the mean absolute error was 0.33 eV (29% of the mean size) in rev-vdW-DF2, 0.49 (43%) in r²SCAN+rVV10, 0.33 (29%) in optB88-vdW and 0.29 (25%) in RPBE. In rev-vdW-DF2, all of them were too strong. RPBE's error is mostly that of NH₃ and two alkanes, which it binds too weakly or not at all. In rev-vdW-DF2, 7 differences between them of over 0.2 eV (0.61 on average) were 25% off, and 100% had the right sign. So rev-vdW-DF2 missed our pass mark (0.2 eV and 25%, with differences under 50% off and 85% right in sign). Trends between faces are barely tested. No measured case had a halogen, a precursor or a large ligand, or was on Mo or a compound.", "That check is of clean faces. Among spectators only two values were checked, water's binding among O on Ru and CO's barrier to burning among O on Rh (with 0.44 of a layer, against the measured 0.5), and the mean absolute error was 0.18 eV (20% of the mean size) in rev-vdW-DF2, 0.33 (37%) in r²SCAN+rVV10, 0.18 (21%) in optB88-vdW and 0.27 (30%) in RPBE. These are too few for a pass.", "A lower arrangement may exist. A fragment that is no step's reactant has seldom had such a start.", "Of 161 random states and tops on covered faces, a search twice as long from another seed found one lower by over 0.1 eV for 29 (18%), by 1.12 eV at most, and only a higher one for 25. It found one for 1 of the 2 that had none.", "In 14 random cases with no spin in the narrower cells, VASP's r²SCAN+rVV10 gave the saddles' heights over their two ends within 0.008 eV of this program's on average (1.0% of their mean size), and 0.04 eV at worst."], "search": "The learned potential PET-MAD relaxed 32 starts. Another learned potential relaxed the lowest again, with more starts. DFT relaxed 1 of the proposed structures.", "reaction": "Cl(g) → Cl*", "its_energy_eV": {"covered": {"rev-vdW-DF2": -3.43, "r²SCAN+rVV10": -3.5, "optB88-vdW": -3.42, "RPBE": -3.04, "range": "0.46 eV, 14% of their mean size (0.08 eV without RPBE)", "signs": "agree"}, "clean": {"rev-vdW-DF2": -3.57, "r²SCAN+rVV10": -3.67, "optB88-vdW": -3.57, "RPBE": -3.21}}, "rise_from_the_clean_face_eV": {"rev-vdW-DF2": 0.14, "r²SCAN+rVV10": 0.17, "optB88-vdW": 0.15, "RPBE": 0.17, "range": "0.03 eV, 19% of their mean size (0.03 eV without RPBE)", "signs": "agree"}, "in_rev-vdW-DF2": {"bonded": "Cl to 1 Si", "bonded_on_the_clean_face": "Cl to 1 Si", "bonds_to_the_slab_Å": {"Cl1–Si(l)": [2.11]}, "bader_charge_e": -0.73, "work_function_eV": {"the_layer_alone": 4.77, "with_it": 4.9}, "structure_Å": "Cl1 0.00 0.00 4.63; Si(l) 0.01 -0.01 2.52"}, "run_times": ["a search for a fragment's layers with the learned potential PET-MAD (129 atoms): 3,088 s on 16 vCPUs (AMD EPYC).", "anneals by molecular dynamics, and relaxations with a learned potential, and not DFT (126 atoms): 99 s on one shared H100.", "relaxations with a learned potential, and not DFT, 2 runs (126 to 127 atoms): 1 to 3 s each on one shared H100.", "rev-vdW-DF2 relaxation of a slab in our DFT code, 2 runs (126 to 127 atoms): 89 to 127 s each on 16 vCPUs (AMD EPYC).", "rev-vdW-DF2 single point on a slab in our DFT code, with a search for lower electronic states, 4 runs (126 to 127 atoms): 62 to 525 s each on 16 vCPUs (AMD EPYC, Intel Xeon).", "a search for a fragment's poses with the learned potential PET-MAD (127 atoms): 136 s on 16 vCPUs (Intel Xeon).", "r²SCAN+rVV10 single point on a slab in our DFT code, with a search for lower electronic states, 2 runs (126 to 127 atoms): 223 to 443 s each on 16 vCPUs (AMD EPYC, Intel Xeon).", "optB88-vdW single point on a slab in our DFT code, with a search for lower electronic states, 2 runs (126 to 127 atoms): 90 to 143 s each on 16 vCPUs (Intel Xeon).", "RPBE single point on a slab in our DFT code, with a search for lower electronic states, 2 runs (126 to 127 atoms): 53 to 97 s each on 16 vCPUs (AMD EPYC, Intel Xeon).", "rev-vdW-DF2 force constants of an adsorbate by finite differences in our DFT code (127 atoms): 354 s on 16 vCPUs (Intel Xeon)."]}